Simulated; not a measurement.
{"formula": "Cm5Tc2O12", "space_group": "C2/m", "property": "refractive index and optical absorption", "method": {"name": "r²SCAN by independent particles, moved to HSE06's gap, without excitons, local fields, phonons or spin–orbit coupling", "program": "dft", "known_error": "In our test on PbTe, whose gap spin–orbit coupling nearly closes, this method falsely made it a solar cell of 28% efficiency."}, "notes": ["The onsets share the error of HSE06's gap. We have no test on such magnets, and in our tests on four magnetic dioxides of actinides HSE06 missed the measured gap by 0.3 eV on average.", "The remaining notes are on the crystal's structure and ground state.", "Nearly all the compounds of Cm from which the hull is built are copies of like elements' compounds, so a missing competing phase is likelier than usual.", "The ground state's band edges weren't searched for again with spin–orbit coupling, so its gap with that may be too wide. The ground state's two gaps alone don't show whether spin–orbit coupling has inverted the bands.", "With spin–orbit coupling a gap in r²SCAN is usually too narrow, unless the bands are inverted, so it needn't be nearer the real one than the gap without.", "r²SCAN can choose the wrong magnetic order, or give one to a crystal that really has none."], "caution": "Some of these results are doubtful; see the notes after them.", "values": {"refractive_index_at_long_wavelengths": 2.73, "electronic_permittivity": 7.44, "refractive_index_at_589_nm": 2.31, "refractive_index_at_589_nm_by_polarisation": {"along b": 1.99, "at 22° from c": 2.39, "at 39° from a": 2.51}, "birefringence_at_long_wavelengths": 0.754, "birefringence_at_589_nm": 0.527, "abbe_number": null, "onset_of_direct_absorption_at_1_per_μm_eV": 1.21, "onset_above_band_gap_eV": 0.05, "onset_of_direct_absorption_at_10_per_μm_eV": 1.23, "direct_absorption_at_589_nm_per_μm": 4.3, "efficiency_of_an_ideal_solar_cell_0.5_μm_thick_by_direct_absorption_percent": 30.4}, "structure": {"cell": {"a": 12.713, "b": 5.771, "c": 7.663, "beta": 107.74}, "sites": [["Cm", "2a", 0, 0, 0], ["Cm", "4i", 0.3066, 0, 0.1444], ["Cm", "4i", 0.3119, 0, 0.6685], ["Tc", "4h", 0, 0.222, 0.5], ["O", "4i", 0.0004, 0, 0.6961], ["O", "4i", 0.4992, 0, 0.3303], ["O", "8j", 0.155, 0.2518, 0.0765], ["O", "8j", 0.1606, 0.2495, 0.58]], "relaxed_in": "r²SCAN", "starting_structure": "a guess, made by putting other elements into another crystal's structure, with its cell estimated from like compounds, by learned potentials and a fit to DFT's volumes"}, "ground_state": {"method": "r²SCAN", "program": "dft", "energy_above_hull_meV_per_atom": 0, "magnetic_order": "antiferromagnetic"}, "notes_on_the_results": {"notes": ["Spin–orbit coupling takes much of r²SCAN's gap, so this spectrum, which lacks it, may be far from the real one.", "Every transition is moved up by 1.02 eV, which makes the least direct gap 1.21 eV, as in HSE06. The band gap in HSE06 is 1.16 eV, and without phonons nothing is absorbed between the two.", "The transition across r²SCAN's least direct gap is weak: its Kane energy 2|p|²/m is 0.05 eV, as a mean over polarisations. No transition at that point up to 3.0 eV higher has a mean Kane energy of 1 eV. But absorption is strong just above that gap, so the transition across the least direct gap doesn't describe the edge.", "The polarisations' onsets lie close together: their spread, from where one reaches 1 per μm to where all do, is 0.03 eV.", "Up to 8 eV, the mean ε₂, smoothed by 0.1 eV, has 5 peaks, of which the lowest in energy and the most prominent are 9.5 at 1.3 eV, 2.6 at 2.9 eV, 3.7 at 3.6 eV and 3.6 at 5.5 eV.", "Light of 589 nm lies above the direct gap, so the index there is the real part of a complex one, which we haven't tested and which can change fast with the wavelength. The mean index rises by 0.3422 from 656 to 486 nm, for an Abbe number of 3.8, which doesn't count, since the crystal absorbs at or near those wavelengths.", "Sunlight (AM1.5G) offers 42.0 mA/cm² above the band gap of 1.16 eV, of which a film 500 nm thick on a mirror, with no reflection at its front, absorbs 38.2 by direct transitions. With only the radiative loss of a perfect absorber with that gap, a film's efficiency would be 30.4%. That is as uncertain as the absorption near the edge.", "The shift exceeds the gap that it corrects, so the strength of the absorption near the edge is uncertain. Where that absorption is strong, the index is uncertain too, even at long wavelengths. In a magnet one shift for all transitions is crude, and those within an ion's own shell, which colour many such crystals, are missing. Its magnetic order, with its orbitals, has less symmetry than the given structure, and so adds to any difference between polarisations. Domains, or warmth, would average that part out. With Cm, spin–orbit coupling could lower the edge by anything from almost nothing to about 1.2 eV, and no value from this spectrum is corrected for that. If p, d or f levels of Cm form a band edge, spin–orbit coupling mixes them, which can brighten a weak or forbidden transition, though not one that parity forbids. r²SCAN misplaces the f levels of Cm, so the transitions from or to them are unreliable.", "HSE06 can hold up moments and open a false gap in a compound of a 4d or 5d metal that is really a metal, as many ruthenates and molybdates are.", "The remaining notes are on the crystal's structure and ground state.", "Without a U, the gap in r²SCAN of a compound with moments on an open d shell can be several times too narrow."]}, "run_times": {"this_property": ["HSE06 single point with band energies, 2 runs (38 atoms, 18 k-points, bands at 7 k-points, spin-polarised): 24 to 28 min each on 32 vCPUs (Intel Xeon).", "PBEsol+U single point, 6 runs (38 atoms, 8 k-points, spin-polarised): 62 s to 4.0 min each on 4 vCPUs (Intel Xeon), summing to 16 min.", "PBEsol+U single point, 2 runs (38 atoms, 8 k-points, spin-polarised): 3.9 to 4.8 min each on 16 vCPUs (Intel Xeon).", "PBEsol+U search for the lowest filling of the orbitals (38 atoms, 8 k-points, spin-polarised, light settings): 4.7 min on 16 vCPUs (Intel Xeon).", "r²SCAN single point with independent-particle optics, 2 runs (38 atoms, 90 k-points, spin-polarised): 4.0 min (1 k-point for the optics, 184 empty bands) and 2.3 h (254 empty bands, k·p interpolation between the k-points) on 16 vCPUs (Intel Xeon).", "Together these used 71 vCPU-hours."]}}